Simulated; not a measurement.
{"formula": "Ba3Sb4Se9", "space_group": "P2_1/c", "property": "point defect", "of": {"defect": "Se vacancy", "site": ["Se", "4e", 0.2809, 0.2298, 0.0358]}, "method": {"name": "r²SCAN+rVV10 supercell at one k-point, searched from several starting structures in PBEsol, corrected for its size, and set against HSE06's band edges", "program": "VASP 6.6.1, with our DFT code for the band edges and the permittivity, and pydefect 0.10.1 for the correction", "known_error": "Seven anion vacancies' levels were 0.6 eV from measured ones on average; formation energies were 0.5 eV off for Schottky and Frenkel pairs, nearly all in halides, and a like calculation of neutral oxygen vacancies was 0.8 eV off."}, "notes": ["The remaining notes are on the crystal's structure and ground state.", "Without spin–orbit coupling, a narrow gap in r²SCAN+rVV10 of a compound of Sb, Te, Hg or Tl can be too wide as well as too narrow."], "caution": "Some of these results are doubtful; see the notes after them.", "structure": {"cell": {"a": 4.372, "b": 17.4, "c": 26.084, "beta": 99.56}, "sites": [["Ba", "4e", 0.0192, 0.0586, 0.2676], ["Ba", "4e", 0.0728, 0.1712, 0.8262], ["Ba", "4e", 0.195, 0.125, 0.4499], ["Sb", "4e", 0.3206, 0.659, 0.511], ["Sb", "4e", 0.4287, 0.0913, 0.6071], ["Sb", "4e", 0.4329, 0.0337, 0.1099], ["Sb", "4e", 0.501, 0.744, 0.3231], ["Se", "4e", 0.0985, 0.6377, 0.8093], ["Se", "4e", 0.1178, 0.6387, 0.3504], ["Se", "4e", 0.1996, 0.0535, 0.9335], ["Se", "4e", 0.2063, 0.5662, 0.9609], ["Se", "4e", 0.2809, 0.2298, 0.0358], ["Se", "4e", 0.3512, 0.7467, 0.5916], ["Se", "4e", 0.3973, 0.5497, 0.1359], ["Se", "4e", 0.4535, 0.5372, 0.6979], ["Se", "4e", 0.4669, 0.7051, 0.227]], "relaxed_in": "r²SCAN+rVV10", "starting_structure": "a guess, made by putting other elements into another crystal's structure, and relaxing or resizing it with learned potentials"}, "values": {"stable_charges": null, "transition_levels": null, "formation_energy_with_fermi_level_at_valence_band_top_eV": null, "formation_energy_with_fermi_level_in_mid_gap_eV": null}, "ground_state": {"method": "r²SCAN+rVV10", "program": "our DFT code", "energy_above_hull_meV_per_atom": 1, "magnetic_order": "none"}, "notes_on_the_results": {"notes": ["Charges from +2 to 0 were calculated, in a supercell of 128 atoms whose images lie 8.7 Å apart. There, at one mean-value k-point, away from Γ, VASP relaxed nine defect structures with PBEsol, and then, with r²SCAN+rVV10, the best at each charge that the defect held. A relaxation stops, often at its first step in the second functional, once it is predicted to gain under 4 meV more in the first or 8 meV in the second, and that gain is counted. One that runs out of steps may have up to 50 meV left. The size correction (after Kumagai and Oba) uses a static permittivity of 13 to 28 by axis. Of three sites it is on the one that is lowest at a charge of +2, by 0.44 and 0.49 eV in PBEsol. Its other charges were started only there, and on another site its levels may differ. Of the nine sites that Se has, only three were calculated.", "The band edges are HSE06's, by our DFT code, 1.4 eV apart. Aligned by the mean electrostatic potential, HSE06's valence-band top lies 0.16 eV below r²SCAN+rVV10's, and its conduction-band bottom 0.13 eV above r²SCAN+rVV10's, whose gap is 1.14 eV with the supercell's settings. These values leave out spin–orbit coupling, which narrows the ground state's gap by 0.07 eV. Unless it is said below, a deep level stays put while those edges move, so its depth changes by that edge's shift.", "The defect's levels aren't settled, since the perfect crystal itself gains by the distortion that the defect sets off.", "What follows is what came out all the same, and none of it is settled. Started from the distortion around one of the defect's states, the perfect supercell falls by 0.37 eV in PBEsol, and each state's energy may hold a gain of that kind. As the Fermi level rises through the gap, the defect's charge goes from +2 to +1, then 0. (+2/+1) lies 0.72 eV above the valence-band top and 0.70 eV below the conduction-band bottom. (+1/0) lies 0.76 eV above the valence-band top and 0.67 eV below the conduction-band bottom.", "At a charge of +2, its 2 nearest Sb (at first 2.60 to 2.98 Å away) move about 0.3 Å outwards. At a charge of +1, with one unpaired electron and 60% of the atoms' spin on one Sb, its 2 nearest Sb (at first 2.60 to 2.98 Å away) move about 0.15 Å outwards. At a charge of 0, its 2 nearest Sb (at first 2.60 to 2.98 Å away) move by 0.1 to 0.5 Å outwards.", "Formation energy, not settled: 0.19 eV with the Fermi level in mid-gap (−1.24 eV at the valence-band top and 0.24 eV at the conduction-band bottom), under the conditions of growth that favour the defect most, with a chemical potential, counted from the element at 0 K, of −0.61 eV for Se, in equilibrium with elemental Sb, solid BaSe from the Materials Project and solid BaSb₂Se₄ from the Materials Project. Under the conditions that favour it least, it costs 0.14 eV more. Where the energy is below zero, the defect would form until it had moved the Fermi level. These energies put the crystal 1 meV per atom above its competing phases of other formulas, which is within the functional's error, so it is taken as level with them, which narrows the chemical potentials' range or fixes them.", "At a charge of +1 the defect can capture a hole from the valence-band top, which frees 0.72 eV. Its luminescence isn't settled, since its levels aren't, so these numbers are only for information. The atoms then move, by 20.0 amu^½ Å in mass-weighted distance, and give 0.69 eV to phonons, so the emission peaks at 0.03 eV. Of that relaxation, 0.06 eV is the correction for the cell's size, mostly for the ions' polarisation beyond it. The motion and its forces are only those within the cell. By the forces that set off that motion, the phonons' mean energy is 7 meV, and so the Huang–Rhys factor is 98. That makes the band 0.16 eV wide at half its height in the cold, and 0.45 eV at 300 K. The two states' parabolas cross 0.00 eV up, which is the classical barrier to capture without light. Any error in HSE06's gap passes into these energies.", "No run was made at a negative charge, since the search stops where PBEsol shows no level of the defect's own for more electrons, so such a state isn't ruled out. Not every starting structure settled in the search for a distortion that traps an electron at a charge of +2, so a lower state at a charge of +1 may have been missed.", "These further numbers aren't settled. At a charge of +1 the search for a trapped electron found one that is bound by 0.34 eV, but its level reached the gap's other edge, where this method can't follow it. The distortion that traps the electron costs 0.56 eV, so that its light would peak at 0.53 eV."]}, "run_times": {"this_property": ["Our DFT code, r²SCAN single point, 2 runs (64 atoms): 18 s (8 k-points) and 39 s (24 k-points) on 16 vCPUs (AMD EPYC).", "Our DFT code, r²SCAN single point with band energies, 4 runs (64 atoms): from 43 s (8 k-points, bands at 20 k-points) to 2.0 min (8 k-points, bands at 24 k-points) on 16 vCPUs, summing to 4.7 min.", "Our DFT code, HSE06 single point with band energies (64 atoms, 4 k-points, bands at 3 k-points): 42 min on 32 vCPUs (AMD EPYC).", "Our DFT code, r²SCAN DFPT Γ-point phonons, permittivity and Born charges with their ground state (64 atoms, 12 k-points, further k-points of its own for the field's response): 53 min on 16 vCPUs (AMD EPYC).", "pydefect, finite-size charge corrections, 19 runs: 2 to 10 s each on 4 vCPUs, summing to 87 s.", "Its runs, timed or not, include those on the perfect crystal, and any on an element, but not those behind its hull of competing phases."]}}